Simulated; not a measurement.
{"title": "On CoCl₂(10-14) with one added CoCl₂ unit, Hhfac hands one hfac to one Co atom, and leaves with one of the surface's halogen atoms", "sort": "barrier of a ligand exchange", "process": "A model of a step in thermal atomic layer etching. Materials and reagents are varied systematically, so this pair needn't be a known or workable etch.", "equation": "Cl* + Hhfac → hfac* + HCl", "notation": "A star marks what is bound to the surface. Each gas is the one written molecule, though some would condense or form dimers, as those of Al and Ga do strongly. hfac is hexafluoroacetylacetonate.", "surface": "CoCl₂(10-14) with one added CoCl₂ unit. The reacting atom is the added Co. It starts with 4 Cl as neighbours, of which 1 Cl is terminal. Only paths that hand the ligand to that atom were searched. A deeper search found a form 0.15 eV lower in r²SCAN+rVV10, from which no path was sought.", "series": [{"series": "On chlorides, heavier halides and chlorinated surfaces, Hhfac hands one hfac to a metal atom, and leaves with one of the surface's halogen atoms", "what_changes": "the surface", "here": "CoCl₂(10-14) with one added CoCl₂ unit"}, {"series": "On CoCl₂(10-14) with one added CoCl₂ unit, HL hands one L to one Co atom, and leaves with one of the surface's halogen atoms", "what_changes": "the ligand L", "here": "hfac"}], "method": {"slab": "The slab was cut from the crystal, at r²SCAN+rVV10's lattice, as a stoichiometric and nonpolar one whose ending the learned potential PET-MAD chose. Both its sides were relaxed in r²SCAN+rVV10 before its lowest atoms were held. One formula unit was then put on top, in the lowest place that the potential found, as a model of a rough surface. Its ions start in high spin, all parallel. The searches for lower electronic states keep that order, and no Hubbard U is used. For this record DFT relaxed all but the 18 held atoms of the slab's 75 (Co₂₅Cl₅₀), in a periodic cell of 12.70 by 12.70 Å at 67° (1.49 nm²) that is 30 Å high.", "dft": "Plane-wave PAW DFT, with a cutoff of 570 eV (around which the plane waves fade out), the Γ point alone, Gaussian smearing of 0.02 eV and a dipole correction. Each gas is one molecule in a box, at the same cutoff. Structures were converged on r²SCAN+rVV10's own forces, to 0.03 eV/Å unless a doubt says otherwise, by our optimiser, in which a learned potential only chooses the next point. Each energy is then a single point with a search for lower electronic states, magnetic ones included. The values in HSE06-D3(BJ), rev-vdW-DF2 and RPBE are such single points on r²SCAN+rVV10's structures, and not those methods' own minima or saddles. RPBE has no dispersion term, so can put a state that dispersion binds, as it does a large adsorbed molecule, far too high.", "search": "Paths were searched with the potential PET-MAD (PET-MAD-S 1.6, learned from r²SCAN without spin), with D3(BJ) added. From 30 choices of reacting atoms it relaxed 224 poses with the bonds half made, tried to climb from 34 of them to saddles, and drove the bonds from 20 other starts, and found 34 paths, repeats included. The choices were of these sorts: H goes to a terminal Cl of the same Co atom; H goes to a bridging Cl of the same Co atom; H goes to a bridging Cl that isn't bonded to that Co atom. 6 of the lowest paths were then tried in DFT. The record gives one that runs downhill from the gas if there is one, and otherwise the lowest, preferring those without side reactions. Each saddle has a negative curvature in DFT, and was followed down on both sides. A lower path, or another reaction altogether, may exist. Any barrier between the gas and the path's start wasn't searched for in DFT. Where a path's products lie above its saddle, it was ranked mostly by their energy in the potential. That potential was shown Mg in place of Co, and Zn for the reacting atom. The potential also searched for deeper bound states, from about 30 starts in which the ligand had already passed. By the potential, none was deep enough for its rise to the products to exceed the path's largest.", "zero_point_terms": "They are harmonic, from the vibrations of 20 atoms at and around the reacting bonds, with all the others held.", "warnings": "The optimiser's points go through the program's interface for dynamics, which can warn of a trajectory's energy whenever the search jumps to an unrelated structure. A real change of electronic state at a given structure shows against its single point, and is then listed as a doubt."}, "known_errors": ["This sort missed our check against the temperatures at which chlorosilanes begin to exchange Cl for F on fluoride powders, which tests only an order. Over 14 cases, the path's highest point over the free reagent in r²SCAN+rVV10 put 16 of 22 like pairs (73%) in the measured order, where the mark was 75% and chance gives 50%. No other reagent or sort of surface was tested. Si(CH₃)₄, which doesn't react, lay above SiCl₄ on 5 of the 5 fluorides that have both values, where the mark was 5 of 6. No single step's measured barrier was found.", "A search with twice the effort and another seed led DFT to a highest saddle or a product over 0.1 eV lower in 8 of 28 repeated cases (by up to 1.19 eV), and to another sort of outcome in 3. On bare oxides alone, it found a lower one in 4 of 7. A finer k-mesh changed 14 cases' energies by 0.003 eV on average (0.4% of their mean size), and by at most 0.01.", "Molecules and crystals passed our check of the changes between like cases, against measured or tabulated enthalpies, which include the vibrations that these energies lack. r²SCAN+rVV10's mean errors, with their shares of the enthalpies' mean size, were 0.17 eV (5%) for 19 sublimations of halides, 0.10 eV (9%) for 13 gaseous dimers and adducts, 0.31 eV (33%) for 9 gas reactions that each exchange two to four F for Cl (half of it from InF₃ alone) and 0.33 eV (35%) for 4 reactions that form gaseous acetylacetonates. In the first two groups its values mostly lie above the enthalpies. On r²SCAN+rVV10's structures the four shares were 4, 8, 50 and 52% in HSE06-D3(BJ); 11, 10, 39 and 46% in rev-vdW-DF2; 43, 42, 41 and 53% in RPBE; 4, 5, 35 and 24% in ωB97M-V.", "Energies are electronic ones, extrapolated to no smearing, with no zero-point, thermal or entropy terms and no spin–orbit coupling. They hold for this slab and coverage, and the slab's size wasn't varied for this case."], "doubts": ["Some of these results are doubtful; see the notes after them."], "reacting_bonds": {"site_and_mechanism": "H goes to a terminal Cl of the same Co atom", "bonds_to_form": ["O77–Co73", "H76–Cl75"], "bonds_to_break": ["H76–O89"], "bonds_free_to_break_or_stay": ["Cl75–Co73"]}, "outcome": "One saddle was found on the path.", "values": [{"quantity": "barrier", "definition": "The energy of the saddle less that of the adsorbed complex. The path itself starts 0.52 eV above the latter, and no barrier between those two was calculated.", "eV": {"r²SCAN+rVV10": 0.64, "HSE06-D3(BJ)": 0.61, "rev-vdW-DF2": 0.66, "RPBE": 0.29}, "agreement": "The slab's 3 methods with dispersion span 0.05 eV, or 8% of r²SCAN+rVV10's value.", "zero_point_term_to_add_eV": {"r²SCAN+rVV10": -0.17}}, {"quantity": "saddle's energy from the gas", "definition": "The energy of the saddle less that of the reactants apart. It's negative where the saddle lies below the gas's level.", "eV": {"r²SCAN+rVV10": -0.55, "HSE06-D3(BJ)": -0.34, "rev-vdW-DF2": -0.21, "RPBE": 0.48}, "agreement": "The slab's 3 methods with dispersion agree on the sign, and span 0.34 eV, or 62% of r²SCAN+rVV10's value. RPBE, without dispersion, has the opposite sign to r²SCAN+rVV10.", "zero_point_term_to_add_eV": {"r²SCAN+rVV10": -0.13}}, {"quantity": "reverse barrier", "definition": "The energy of the saddle less that of the path's end.", "eV": {"r²SCAN+rVV10": 0.45, "HSE06-D3(BJ)": 0.41, "rev-vdW-DF2": 0.45, "RPBE": 0.19}, "agreement": "The slab's 3 methods with dispersion span 0.04 eV, or 9% of r²SCAN+rVV10's value.", "zero_point_term_to_add_eV": {"r²SCAN+rVV10": -0.05}}, {"quantity": "largest rise", "definition": "Each method's own largest rise from one state to a later one, between the reactants and the products, among the states that it calculated. In r²SCAN+rVV10 it's from the adsorbed complex to the saddle.", "eV": {"r²SCAN+rVV10": 0.64, "HSE06-D3(BJ)": 0.61, "rev-vdW-DF2": 0.66, "RPBE": 0.48}, "agreement": "The slab's 3 methods with dispersion span 0.05 eV, or 8% of r²SCAN+rVV10's value.", "zero_point_term_to_add_eV": {"r²SCAN+rVV10": -0.17}}, {"quantity": "adsorption energy", "definition": "The energy of the adsorbed complex less that of the reactants apart. It's negative where the gas binds, before it reacts. Only places near the reacting sites were searched.", "eV": {"r²SCAN+rVV10": -1.19, "HSE06-D3(BJ)": -0.94, "rev-vdW-DF2": -0.87, "RPBE": 0.2}, "agreement": "The slab's 3 methods with dispersion agree on the sign, and span 0.32 eV, or 27% of r²SCAN+rVV10's value. RPBE, without dispersion, has the opposite sign to r²SCAN+rVV10.", "zero_point_term_to_add_eV": {"r²SCAN+rVV10": 0.04}}, {"quantity": "reaction energy", "definition": "The energy of the products apart less that of the reactants apart. It's negative where the step releases energy. The surface after was relaxed from this path's end, and may not be in its lowest form.", "eV": {"r²SCAN+rVV10": -0.72, "HSE06-D3(BJ)": -0.46, "rev-vdW-DF2": -0.46, "RPBE": 0.17}, "agreement": "The slab's 3 methods with dispersion agree on the sign, and span 0.26 eV, or 36% of r²SCAN+rVV10's value. RPBE, without dispersion, has the opposite sign to r²SCAN+rVV10.", "zero_point_term_to_add_eV": {"r²SCAN+rVV10": -0.12}}, {"quantity": "reaction energy before anything leaves", "definition": "The energy of the path's end less that of the reactants apart.", "eV": {"r²SCAN+rVV10": -1.0, "HSE06-D3(BJ)": -0.75, "rev-vdW-DF2": -0.66, "RPBE": 0.29}, "agreement": "The slab's 3 methods with dispersion agree on the sign, and span 0.34 eV, or 34% of r²SCAN+rVV10's value. RPBE, without dispersion, has the opposite sign to r²SCAN+rVV10.", "zero_point_term_to_add_eV": {"r²SCAN+rVV10": -0.07}}, {"quantity": "desorption energy of what leaves", "definition": "The energy of the products apart less that of the path's end. It includes the surface's relaxation afterwards, and no barrier to it was searched for.", "eV": {"r²SCAN+rVV10": 0.28, "HSE06-D3(BJ)": 0.28, "rev-vdW-DF2": 0.2, "RPBE": -0.12}, "agreement": "The slab's 3 methods with dispersion agree on the sign, and span 0.08 eV, or 29% of r²SCAN+rVV10's value. RPBE, without dispersion, has the opposite sign to r²SCAN+rVV10.", "zero_point_term_to_add_eV": {"r²SCAN+rVV10": -0.05}}, {"quantity": "reaction energy once the surface has settled", "definition": "The same equation's energy, with the surface after in the lowest form that a separate search found for the ligand on that atom. It was relaxed by DFT, at a cutoff of 570 eV throughout, and no path to it was calculated. This record's doubts don't cover that form. It counts from the lower form of the starting surface, and not from the path's own. In that form the metal atom has moved by 1.4 Å, and the value includes that. Any moves count from a rebuilt surface, 0.15 eV below the prepared one in r²SCAN+rVV10, in which the Co atom has moved 2.9 Å and has 4 Cl as neighbours.", "eV": {"r²SCAN+rVV10": -0.57, "rev-vdW-DF2": -0.28, "RPBE": 0.22, "ωB97M-V": -0.73}, "agreement": "The slab's 3 methods with dispersion agree on the sign, and span 0.45 eV, or 79% of r²SCAN+rVV10's value. RPBE, without dispersion, has the opposite sign to r²SCAN+rVV10."}], "rate_constants": {"about": "log₁₀ of rates in s⁻¹ over one saddle at one site, by harmonic transition-state theory. Each takes its method's energies, and r²SCAN+rVV10's quantum vibrations of the atoms that the zero-point terms cover, with those under 50 cm⁻¹ raised to that. The spread is that of the methods with dispersion. It isn't the whole error, since tunnelling, other paths, anharmonic motion and the other atoms' entropy are left out. None is given where a barrier is too low for the theory, or from a molecule that the method binds by under 3kT. They haven't been checked against measurements, and aren't rates of growth or etching.", "tables": [{"of": "From the gas over the saddle. It's for a free site and an ideal gas at 1 Torr, and holds while adsorbed molecules mostly desorb again. None is given where they would mostly fill the site.", "rates": [{"celsius": 150, "log10_per_second": {"r²SCAN+rVV10": null, "HSE06-D3(BJ)": 3.8, "rev-vdW-DF2": 2.2, "RPBE": -6.0}}, {"celsius": 250, "log10_per_second": {"r²SCAN+rVV10": null, "HSE06-D3(BJ)": 2.9, "rev-vdW-DF2": 1.6, "RPBE": -5.0}}, {"celsius": 350, "log10_per_second": {"r²SCAN+rVV10": 4.1, "HSE06-D3(BJ)": 2.3, "rev-vdW-DF2": 1.3, "RPBE": -4.3}, "spread_in_decades": 2.8}]}, {"of": "From the adsorbed complex over the saddle. The molecule can desorb instead, so this doesn't rank gases by how readily they react.", "rates": [{"celsius": 150, "log10_per_second": {"r²SCAN+rVV10": 6.9, "HSE06-D3(BJ)": 7.3, "rev-vdW-DF2": 6.7, "RPBE": null}, "spread_in_decades": 0.6}, {"celsius": 250, "log10_per_second": {"r²SCAN+rVV10": 8.1, "HSE06-D3(BJ)": 8.4, "rev-vdW-DF2": 7.8, "RPBE": null}, "spread_in_decades": 0.6}, {"celsius": 350, "log10_per_second": {"r²SCAN+rVV10": 8.8, "HSE06-D3(BJ)": 9.1, "rev-vdW-DF2": 8.6, "RPBE": null}, "spread_in_decades": 0.5}]}, {"of": "Backwards from the path's end over the saddle. The molecule can desorb instead, so this doesn't rank gases by how readily they react.", "rates": [{"celsius": 150, "log10_per_second": {"r²SCAN+rVV10": 7.5, "HSE06-D3(BJ)": 7.9, "rev-vdW-DF2": 7.5, "RPBE": null}, "spread_in_decades": 0.4}, {"celsius": 250, "log10_per_second": {"r²SCAN+rVV10": 8.4, "HSE06-D3(BJ)": 8.7, "rev-vdW-DF2": 8.3, "RPBE": null}, "spread_in_decades": 0.4}, {"celsius": 350, "log10_per_second": {"r²SCAN+rVV10": 8.9, "HSE06-D3(BJ)": 9.2, "rev-vdW-DF2": null, "RPBE": null}}]}]}, "notes": ["HSE06-D3(BJ)'s values are less sure, since the program warned of the surface before the step, the saddle, the path's end, the adsorbed complex and the surface after the step (dispersion reference change)."], "states": {"about": "All of these are r²SCAN+rVV10's, unless a key names another method. An atom's number is its place in the cell, and a bonded neighbour is any atom within about 1.3 times the sum of the covalent radii, which at a saddle can be a mere contact. Energies count from the surface before the step, with any arriving gas far away. An imaginary wavenumber is from DFT's curvature along a direction that the optimiser's model gave, so its size is a lower limit. Stiff vibrations are the harmonic ones above 1300 cm⁻¹, of the atoms around the reacting bonds alone. Atoms' moments are Hirshfeld's. A slab's gap and edges are those of the whole thin slab at its k-points, surface states and underside included, so they aren't the material's own. Where a molecule has no bound empty level, its LUMO is a state of its box. The dipole is the whole cell's, and is positive where its positive end is on top.", "in_order": [{"state": "the surface before the step", "is": "a minimum", "lengths_Å": {"Cl75–Co73": 2.13}, "bonded_neighbours_Å": {"Co73": "Cl75 2.13, Cl74 2.26, Cl62 2.40, Cl63 2.40", "Cl75": "Co73 2.13"}, "bader_charges_e": {"Co73": 1.16, "Cl75": -0.6}, "moments_muB": {"cell": 75.0, "Co73": 2.59}, "gap_eV": {"r²SCAN+rVV10": 0.86, "HSE06-D3(BJ)": 3.41}, "band_edges_from_the_vacuum_eV": {"r²SCAN+rVV10": {"highest_filled": -6.52, "lowest_empty": -5.66}, "HSE06-D3(BJ)": {"highest_filled": -7.76, "lowest_empty": -4.35}}, "dipole_e_Å": -0.44}, {"state": "the arriving gas", "is": "a molecule of C₅H₂O₂F₆", "lengths_Å": {"H76–O89": 1.01}, "stiff_vibrations_per_cm": [1330, 1401, 1477, 1655, 1692, 2896, 3244], "bonded_neighbours_Å": {"H76": "O89 1.01", "O77": "C78 1.23", "O89": "H76 1.01, C84 1.31"}, "bader_charges_e": {"H76": 0.65, "O77": -1.15, "O89": -1.16}, "homo_lumo_gap_eV": {"r²SCAN+rVV10": 3.76, "HSE06-D3(BJ)": 4.67}}, {"state": "the adsorbed complex", "is": "a minimum off the path, the lowest that was found with the gas whole, which may lie at another site", "energy_eV": -1.19, "lengths_Å": {"H76–O89": 0.99, "O77–Co73": 1.98, "F82–Co17": 2.61}, "stiff_vibrations_per_cm": [1400, 1465, 1597, 1636, 3239, 3363], "bonded_neighbours_Å": {"Co17": "Cl64 2.32, Cl47 2.34, Cl63 2.39, Cl45 2.42, Cl49 2.46", "Co73": "O77 1.98, Cl75 2.16, Cl74 2.24, Cl63 2.33", "H76": "O89 0.99", "O77": "C78 1.25, Co73 1.98", "F82": "C79 1.35", "O89": "H76 0.99, C84 1.30"}, "bader_charges_e": {"Co17": 1.23, "Co73": 1.23, "H76": 0.66, "O77": -1.21, "F82": -0.68, "O89": -1.15, "sum over the atoms from the gas": -0.04}, "moments_muB": {"cell": 75.0, "Co73": 2.6}, "gap_eV": {"r²SCAN+rVV10": 1.16, "HSE06-D3(BJ)": 2.84}, "dipole_e_Å": 0.13, "other_bonds_since_the_reactants": "Cl62–Co73 parted"}, {"state": "the path's start", "is": "a minimum", "energy_eV": -0.67, "lengths_Å": {"O77–Co73": 1.99, "H76–Cl75": 2.02, "H76–O89": 1.01, "Cl75–Co73": 2.21}, "other_bonds_since_the_reactants": "Cl63–Co73 parted"}, {"state": "the saddle", "is": "a saddle", "energy_eV": -0.55, "lengths_Å": {"O77–Co73": 2.0, "H76–Cl75": 1.48, "H76–O89": 1.28, "Cl75–Co73": 2.36}, "angles_deg": {"Cl75–Co73–O77": 129, "O89–H76–Cl75": 144, "Co73–Cl75–H76": 69}, "imaginary_wavenumber_per_cm": 479, "stiff_vibrations_per_cm": [1341, 1516, 1585, 1645, 3243], "bonded_neighbours_Å": {"Co73": "O77 2.00, Cl74 2.25, Cl62 2.31, Cl75 2.36", "Cl75": "H76 1.48, Co73 2.36", "H76": "Cl75 1.48", "O77": "C78 1.25, Co73 2.00", "O89": "C84 1.28"}, "bader_charges_e": {"Co73": 1.27, "Cl75": -0.5, "H76": 0.52, "O77": -1.2, "O89": -1.19}, "moments_muB": {"cell": 75.0, "Co73": 2.61}, "gap_eV": {"r²SCAN+rVV10": 1.53, "HSE06-D3(BJ)": 2.96}, "dipole_e_Å": 0.42, "other_bonds_since_the_reactants": "Cl63–Co73 parted"}, {"state": "the path's end", "is": "a minimum", "energy_eV": -1.0, "lengths_Å": {"O77–Co73": 1.99, "H76–Cl75": 1.28, "H76–O89": 2.31, "Cl75–Co73": 2.9}, "stiff_vibrations_per_cm": [1338, 1464, 1574, 1607, 2906, 3231], "bonded_neighbours_Å": {"Co73": "O89 1.93, O77 1.99, Cl74 2.24, Cl62 2.28", "Cl75": "H76 1.28", "H76": "Cl75 1.28", "O77": "C78 1.27, Co73 1.99", "O89": "C84 1.26, Co73 1.93"}, "bader_charges_e": {"Co73": 1.29, "Cl75": -0.29, "H76": 0.32, "O77": -1.21, "O89": -1.19}, "moments_muB": {"cell": 75.0, "Co73": 2.61}, "gap_eV": {"r²SCAN+rVV10": 1.55, "HSE06-D3(BJ)": 3.24}, "dipole_e_Å": 0.34, "other_bonds_since_the_reactants": "Co73–O89 formed, and Cl63–Co73 parted"}, {"state": "the surface after the step", "is": "a minimum", "lengths_Å": {"O77–Co73": 1.94}, "stiff_vibrations_per_cm": [1335, 1461, 1565, 1602, 3228], "bonded_neighbours_Å": {"Co73": "O89 1.90, O77 1.94, Cl74 2.21, Cl62 2.27", "O77": "C78 1.28, Co73 1.94", "O89": "C84 1.26, Co73 1.90"}, "bader_charges_e": {"Co73": 1.28, "O77": -1.21, "O89": -1.17}, "moments_muB": {"cell": 75.0, "Co73": 2.61}, "gap_eV": {"r²SCAN+rVV10": 1.54, "HSE06-D3(BJ)": 3.36}, "band_edges_from_the_vacuum_eV": {"r²SCAN+rVV10": {"highest_filled": -6.38, "lowest_empty": -4.84}, "HSE06-D3(BJ)": {"highest_filled": -7.32, "lowest_empty": -3.96}}, "dipole_e_Å": 0.24, "other_bonds_since_the_reactants": "Co73–O89 formed, and Cl63–Co73 parted"}, {"state": "the leaving gas", "is": "a molecule of HCl", "lengths_Å": {"H76–Cl75": 1.28}, "stiff_vibrations_per_cm": [2970], "bonded_neighbours_Å": {"Cl75": "H76 1.28", "H76": "Cl75 1.28"}, "bader_charges_e": {"Cl75": -0.29, "H76": 0.29}, "homo_lumo_gap_eV": {"r²SCAN+rVV10": 7.77, "HSE06-D3(BJ)": 8.29}}]}, "structures": {"about": "Positions in Å of the reacting groups and the atoms that hold them, with the vacuum along +z. The minima and saddles are r²SCAN+rVV10's. The slab is periodic in its plane, so two bonded atoms may be printed a cell apart.", "the path's start": "Cl62 10.33 0.54 13.95; Co73 10.28 0.33 16.26; Cl74 9.76 -1.85 16.31; Cl75 8.80 1.81 16.97; H76 9.58 0.96 18.64; O77 12.24 0.24 16.63; C78 13.00 0.42 17.59; C79 14.49 0.06 17.34; F80 15.13 -0.11 18.50; F81 14.58 -1.05 16.63; F82 15.10 1.06 16.68; C83 12.68 0.97 18.86; C84 11.41 1.04 19.33; C85 11.06 1.77 20.61; F86 12.07 2.52 21.06; F87 10.00 2.56 20.40; F88 10.73 0.89 21.57; O89 10.40 0.40 18.75; H90 13.48 1.34 19.48", "the saddle": "Cl62 10.33 0.54 13.96; Co73 10.37 0.28 16.25; Cl74 9.73 -1.88 16.31; Cl75 8.82 1.92 16.94; H76 9.43 1.26 18.11; O77 12.35 0.24 16.51; C78 13.05 0.33 17.54; C79 14.56 0.10 17.31; F80 15.25 0.06 18.45; F81 14.75 -1.05 16.67; F82 15.07 1.10 16.57; C83 12.64 0.61 18.86; C84 11.32 0.71 19.22; C85 10.94 1.18 20.63; F86 11.99 1.60 21.33; F87 10.05 2.18 20.53; F88 10.36 0.18 21.30; O89 10.32 0.41 18.48; H90 13.40 0.77 19.61", "the path's end": "Cl62 10.30 0.55 13.87; Co73 10.52 0.25 16.12; Cl74 9.82 -1.87 16.33; Cl75 7.71 0.94 16.36; H76 8.15 1.95 17.01; O77 12.51 0.15 16.15; C78 13.20 0.79 17.01; C79 14.68 0.40 17.12; F80 15.10 0.48 18.39; F81 14.89 -0.83 16.69; F82 15.45 1.25 16.40; C83 12.76 1.81 17.85; C84 11.45 2.26 17.88; C85 11.10 3.49 18.74; F86 12.14 3.95 19.43; F87 10.64 4.47 17.95; F88 10.13 3.17 19.62; O89 10.44 1.78 17.29; H90 13.49 2.28 18.49"}, "notes_on_the_results": {"doubts": ["The path's start lies 0.52 eV above the adsorbed complex. No path up to it was converged, so a higher saddle may lie there."]}, "run_times": ["search for a molecule's low forms with the learned potential OrbMol-v2, 2 runs (2 to 15 atoms): 9 to 82 s each on 8 vCPUs (AMD EPYC).", "search for the step's paths with the learned potential PET-MAD and D3(BJ) (90 atoms): 2,974 s on 16 vCPUs (AMD EPYC).", "r²SCAN+rVV10 relaxation, with the learned potential PET-MAD choosing the steps, 11 runs (75 to 90 atoms): 349 to 1,950 s each on 16 vCPUs (AMD EPYC, AMD EPYC 9755, Intel Xeon, Intel Xeon 6975P-C, Intel Xeon Platinum 8488C).", "r²SCAN+rVV10 single point, with a search for lower electronic states, 14 runs (75 to 90 atoms): 315 to 852 s each on 16 vCPUs (AMD EPYC, AMD EPYC 9755, Intel Xeon, Intel Xeon 6975P-C, Intel Xeon Platinum 8488C).", "r²SCAN+rVV10 relaxation of a molecule in the DFT code, with the learned potential PET-MAD choosing the steps, 3 runs (2 to 15 atoms): 12 to 44 s each on 8 vCPUs (AMD EPYC, AMD EPYC 9755).", "r²SCAN+rVV10 single point of a molecule in the DFT code, with a search for lower electronic states, 4 runs (2 to 15 atoms): 19 to 38 s each on 8 vCPUs (AMD EPYC, AMD EPYC 9755).", "r²SCAN+rVV10 search for saddles and their ends in the DFT code, with the learned potential PET-MAD choosing the steps (90 atoms): 9,808 s on 16 vCPUs (AMD EPYC).", "rev-vdW-DF2 single point of a molecule in the DFT code, with a search for lower electronic states, 3 runs (2 to 15 atoms): 14 to 22 s each on 8 vCPUs (AMD EPYC, AMD EPYC 9755).", "RPBE single point of a molecule in the DFT code, with a search for lower electronic states, 3 runs (2 to 15 atoms): 6 to 12 s each on 8 vCPUs (AMD EPYC, AMD EPYC 9755).", "HSE06-D3(BJ) single point of a molecule in the DFT code, with a search for lower electronic states, 2 runs (15 atoms): 17 to 19 s each on one H200.", "HSE06-D3(BJ) single point of a molecule in the DFT code, with a search for lower electronic states, 2 runs (2 atoms): 13 to 17 s each on 8 vCPUs (AMD EPYC, AMD EPYC 9755).", "rev-vdW-DF2 single point, with a search for lower electronic states, 3 runs (75 to 88 atoms): 291 to 640 s each on 16 vCPUs (AMD EPYC, AMD EPYC 9755).", "RPBE single point, with a search for lower electronic states, 3 runs (75 to 88 atoms): 318 to 450 s each on 16 vCPUs (AMD EPYC, AMD EPYC 9755, Intel Xeon).", "HSE06-D3(BJ) single point, with a search for lower electronic states (75 atoms): 52 s on one H200.", "rev-vdW-DF2 single points on 4 structures in the DFT code, with a search for lower electronic states (90 atoms): 1,830 s on 16 vCPUs (Intel Xeon 6975P-C).", "RPBE single points on 4 structures in the DFT code, with a search for lower electronic states (90 atoms): 2,220 s on 16 vCPUs (Intel Xeon Platinum 8259CL).", "HSE06-D3(BJ) single points on 4 structures in the DFT code, with a search for lower electronic states (90 atoms): 237 s on one H100.", "r²SCAN+rVV10 force constants by finite differences in the DFT code, 5 runs (75 to 90 atoms): 1,535 to 5,701 s each on 16 vCPUs (AMD EPYC 9755, Intel Xeon 6975P-C).", "r²SCAN+rVV10 force constants by finite differences in the DFT code, 2 runs (2 to 15 atoms): 32 to 638 s each on 8 vCPUs (AMD EPYC, AMD EPYC 9755).", "search for bound states with the learned potential PET-MAD and D3(BJ) (90 atoms): 151 s on 16 vCPUs (Intel Xeon).", "search for low forms with the learned potential PET-MAD and D3(BJ), 3 runs (72 to 88 atoms): 804 to 1,174 s each on 16 vCPUs (AMD EPYC, Intel Xeon).", "search for low forms with the learned potential PET-MAD and D3(BJ) (75 atoms): 936 s on 32 vCPUs (AMD EPYC).", "HSE06-D3(BJ) single point, with a search for lower electronic states (75 atoms): 46 s on one H100.", "ωB97M-V single point, with a search for lower electronic states, 2 runs (75 to 88 atoms): 149 to 175 s each on one H100.", "anneals by molecular dynamics, and relaxations with a learned potential, and not DFT (88 atoms): 86 s on one shared H100.", "HSE06-D3(BJ) single point, with a search for lower electronic states (88 atoms): 1,544 s on 16 vCPUs (AMD EPYC).", "a run of the DFT code that needed more memory (88 atoms): 2,843 s on 16 vCPUs (Intel Xeon).", "r²SCAN+rVV10 relaxation of a molecule in the DFT code, with the learned potential OrbMol-v2 choosing the steps, 2 runs (2 to 15 atoms): 13 to 27 s each on 16 vCPUs (AMD EPYC).", "r²SCAN+rVV10 single point of a molecule in the DFT code, with a search for lower electronic states (15 atoms): 29 s on 16 vCPUs (AMD EPYC).", "rev-vdW-DF2 single point of a molecule in the DFT code, with a search for lower electronic states (15 atoms): 20 s on 16 vCPUs (AMD EPYC).", "RPBE single point of a molecule in the DFT code, with a search for lower electronic states (15 atoms): 13 s on 16 vCPUs (AMD EPYC).", "ωB97M-V single point of a molecule in the DFT code, with a search for lower electronic states (15 atoms): 22 s on one H200.", "ωB97M-V single point of a molecule in the DFT code, with a search for lower electronic states (2 atoms): 60 s on 8 vCPUs (AMD EPYC)."]}